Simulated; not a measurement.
{"formula": "Zn4Ga5Al2", "space_group": "Immm", "property": "electric field gradients and quadrupole couplings", "method": {"name": "r²SCAN", "program": "dft", "known_error": "In our tests on 74 crystals, 83 quadrupole couplings of various elements lay typically 10% from the measured ones, and within 25% four times in five, though small ones can be far off."}, "notes": ["The gradients are for atoms at rest. Vzz is the tensor's principal value of largest size. A coupling is the size of eQVzz/h, for the isotope's tabulated quadrupole moment Q (Stone, IAEA, INDC(NDS)-0833, 2021). A site's number counts its element's sites in the structure's order."], "caution": "Some of these results are doubtful; see the notes after them.", "values": {"sites": {"Zn1": {"Vzz_1e21_V_per_m2": 1.78, "asymmetry": 0.87, "isotope": "67Zn", "quadrupole_coupling_size_MHz": 5.24, "highest_NQR_line_MHz": 1.42}, "Zn2": {"Vzz_1e21_V_per_m2": 3.31, "asymmetry": 0.99, "isotope": "67Zn", "quadrupole_coupling_size_MHz": 9.75, "highest_NQR_line_MHz": 2.58}, "Ga1": {"Vzz_1e21_V_per_m2": -5.13, "asymmetry": 0.74, "isotope": "69Ga", "quadrupole_coupling_size_MHz": 21.2, "highest_NQR_line_MHz": 11.5}, "Ga2": {"Vzz_1e21_V_per_m2": 3.6, "asymmetry": 1.0, "isotope": "69Ga", "quadrupole_coupling_size_MHz": 14.9, "highest_NQR_line_MHz": 8.58}, "Al": {"Vzz_1e21_V_per_m2": -0.24, "asymmetry": 0.96, "Vzz_axis": "along b (towards a neighbouring Ga)", "isotope": "27Al", "quadrupole_coupling_size_MHz": 0.836, "highest_NQR_line_MHz": 0.223}}}, "structure": {"cell": {"a": 3.268, "b": 8.081, "c": 13.996}, "sites": [["Zn", "4g", 0, 0.2653, 0], ["Zn", "4i", 0, 0, 0.4146], ["Ga", "2b", 0, 0.5, 0.5], ["Ga", "8l", 0, 0.3326, 0.1947], ["Al", "4i", 0, 0, 0.1542]], "relaxed_in": "r²SCAN", "starting_structure": "a calculated one from the Alexandria database"}, "ground_state": {"method": "r²SCAN", "program": "dft", "energy_above_hull_meV_per_atom": 122, "magnetic_order": "none"}, "notes_on_the_results": {"notes": ["At Al, a coarser mesh of k-points changes the gradient by 16%.", "By Löwdin's projections, Al's p orbital along the axis of Vzz holds 0.65 electrons, and the two across it 0.61 each on average. These counts move charge from anions to cations, so they compare only between sites with like neighbours, and to about 0.03 electron. In our tests an imbalance of under 0.2 electron followed the gradient poorly.", "At Zn1, Zn2, Ga1 and Ga2, a coarser mesh of k-points may change the gradient by up to a quarter, or by 0.04 × 10²¹ V/m² where it is small.", "Where the asymmetry is near 1, Vzz's sign and axis say little."]}, "run_times": {"this_property": ["r²SCAN single point with electric field gradients (11 atoms, 1,080 k-points): 22 s on 16 vCPUs (Intel Xeon).", "r²SCAN single point with electric field gradients (11 atoms, 480 k-points): 41 s on 4 vCPUs (Intel Xeon).", "r²SCAN single point (11 atoms, 480 k-points): 57 s on 4 vCPUs (Intel Xeon).", "Together these used 12 vCPU-minutes."]}}